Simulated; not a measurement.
{"formula": "Ba4MgSi2N6", "space_group": "Fddd", "property": "Seebeck coefficient against doping and temperature", "of": {"carriers": "electrons"}, "method": {"name": "Boltzmann equation at a constant relaxation time, on r²SCAN's bands with spin–orbit coupling", "program": "The DFT code and BoltzTraP2 26.3.1", "known_error": "In our only tests with gaps over 1 eV in r²SCAN, on three oxides and TiCoSb, whose gaps reach 2.2 eV, it fell short of all 14 measured coefficients, typically by a third. Our checks add no k-points between the lines that a note describes, so a value can occasionally be off by several times what they show, above all where many bands cross near an edge, as in a supercell."}, "notes": ["Each mass is that of one parabolic band with as many electrons and the same conductivity or Seebeck coefficient.", "The values without an axis are for grains of all orientations side by side.", "While one sign of carrier conducts, the coefficient depends on how the relaxation time changes with energy, and not on its length. The second set of values has scattering in proportion to the density of states, which in doped crystals missed measurements by more, nearly always falling short, and sometimes had the wrong sign.", "The highest power factor is sought among the dopings of 10¹⁷ to 10²¹ per cm³ that give the coefficient the carriers' own sign, and leave the Fermi level within 0.5 eV of the gap.", "Doping only moves the Fermi level in the static crystal's bands, which is crude at 10²¹ per cm³. Phonon drag and polarons are left out, and whether the crystal can be so doped or so heated isn't calculated.", "The remaining notes are on the crystal's structure and ground state.", "The gap in r²SCAN is typically 20 to 30% too narrow, by our tests."], "values": {"net_doping_per_cm3": [1e+18, 1e+19, 1e+20, 1e+21], "seebeck_coefficient_microvolt_per_K": {"300 K": [-546, -348, -162, -38], "600 K": [-630, -432, -238, -75], "900 K": [-677, -479, -283, -105]}, "seebeck_coefficient_with_scattering_by_density_of_states_microvolt_per_K": {"300 K": [-504, -308, -127, -6], "600 K": [-583, -385, -192, -29], "900 K": [-627, -429, -233, -56]}, "seebeck_coefficient_by_axis_microvolt_per_K": {"a": {"300 K": [-542, -345, -159, -33], "600 K": [-625, -427, -233, -71], "900 K": [-672, -474, -278, -102]}, "b": {"300 K": [-566, -368, -180, -54], "600 K": [-654, -456, -262, -94], "900 K": [-702, -503, -306, -121]}, "c": {"300 K": [-542, -345, -159, -32], "600 K": [-623, -425, -231, -64], "900 K": [-669, -471, -274, -97]}}, "conductivity_over_relaxation_time_1e18_per_ohm_m_s": {"300 K": [0.033, 0.33, 3.3, 27], "600 K": [0.031, 0.31, 3.1, 25], "900 K": [0.028, 0.28, 2.7, 22]}, "conductivity_over_relaxation_time_by_axis_1e18_per_ohm_m_s": {"a": {"300 K": [0.049, 0.49, 4.8, 36], "600 K": [0.044, 0.44, 4.3, 33], "900 K": [0.039, 0.39, 3.8, 30]}, "b": {"300 K": [0.015, 0.15, 1.7, 19], "600 K": [0.017, 0.17, 1.8, 18], "900 K": [0.017, 0.17, 1.7, 17]}, "c": {"300 K": [0.035, 0.35, 3.4, 26], "600 K": [0.032, 0.32, 3.1, 23], "900 K": [0.027, 0.27, 2.6, 20]}}, "undoped_seebeck_coefficient_microvolt_per_K": {"900 K": -582}, "undoped_seebeck_coefficient_with_scattering_by_density_of_states_microvolt_per_K": {"900 K": -1007}, "undoped_seebeck_coefficient_by_axis_microvolt_per_K": {"a": {"900 K": -618}, "b": {"900 K": -188}, "c": {"900 K": -895}}, "undoped_conductivity_over_relaxation_time_1e18_per_ohm_m_s": {"900 K": 9.6e-05}, "undoped_conductivity_over_relaxation_time_by_axis_1e18_per_ohm_m_s": {"a": {"900 K": 0.00013}, "b": {"900 K": 7.6e-05}, "c": {"900 K": 8.1e-05}}, "undoped_carriers_of_each_sign_per_cm3": {"900 K": 2600000000000000.0}, "fermi_level_above_the_conduction_band_bottom_eV": {"300 K": [-0.1, -0.04, 0.04, 0.22], "600 K": [-0.26, -0.14, 0.0, 0.21], "900 K": [-0.43, -0.25, -0.07, 0.19]}, "conductivity_mass_in_electron_masses": {"300 K": [0.85, 0.85, 0.86, 1.1], "600 K": [0.91, 0.91, 0.92, 1.1], "900 K": [1.0, 1.0, 1.0, 1.3]}, "seebeck_mass_in_electron_masses": {"300 K": [1.5, 1.5, 1.5, 1.3], "600 K": [1.4, 1.4, 1.4, 1.3], "900 K": [1.4, 1.4, 1.4, 1.3]}, "highest_power_factor_over_relaxation_time_1e10_W_per_m_K2_s": {"300 K": 8.8, "600 K": 20, "900 K": 30}, "doping_at_that_power_factor_per_cm3": {"300 K": 1e+20, "600 K": 3e+20, "900 K": 4e+20}, "seebeck_coefficient_at_that_power_factor_microvolt_per_K": {"300 K": -141, "600 K": -157, "900 K": -168}, "gap_of_these_bands_eV": 1.93}, "structure": {"origin_choice": 2, "cell": {"a": 7.89, "b": 11.363, "c": 20.414}, "sites": [["Ba", "16g", 0.125, 0.125, 0.2938], ["Ba", "16g", 0.125, 0.125, 0.4749], ["Mg", "8a", 0.125, 0.125, 0.125], ["Si", "16e", 0.4671, 0.125, 0.125], ["N", "16f", 0.125, 0.5099, 0.125], ["N", "32h", 0.0855, 0.3705, 0.4431]], "relaxed_in": "r²SCAN", "starting_structure": "a calculated one from the Materials Project"}, "ground_state": {"method": "r²SCAN", "program": "dft", "energy_above_hull_meV_per_atom": 0, "magnetic_order": "none"}, "notes_on_the_results": {"notes": ["The bands have a gap of 1.93 eV, against a gap of 1.93 eV without spin–orbit coupling.", "Within 0.3 eV of their bottom, the conduction bands have minima at a point near k = (0.78, 0.02, 0.02) (2 valleys). Here k is in the reciprocal axes of the conventional cell. Valleys with a barrier of under 15 meV between them count as one. Where two bands cross, the interpolation can make the crossing look like a valley.", "The sums count the calculated bands' states within 1.2 eV of the band edges, with BoltzTraP2's limit on the Fermi function's argument (fd._FD_XMAX) set to 60. For the second set, our script finds the mean squared velocity at each energy in bins of 0.005 meV, on up to eight randomly shifted k-meshes.", "BoltzTraP2 interpolated the bands from 920 k-points that symmetry leaves distinct, and misses further points near the edges by about 1 meV. The crystal's lattice planes lie up to 10.2 Å apart, so each k-point near a band edge was put on a line of 16 across the zone, at right angles to those planes. As a check, the sums were repeated with lines of half as many, and with a Fourier series that is smoother from one line to the next, each time with other random shifts. That changes the given tables of Seebeck coefficients and conductivities by 5% or less, with a coefficient's size taken as at least 86 μV/K and at most 500.", "The undoped values hang on the gap, and the coefficient above all on the assumption that electrons and holes have the same relaxation time. At 900 K they hold only for a perfect crystal, since a real one's defects can outnumber so few carriers. At 300 and 600 K so few carriers cross the gap that they aren't given."]}, "run_times": {"this_property": ["r²SCAN+SOC single point with band energies, 8 runs (26 atoms, 24 k-points): from 24 s (bands at 9 k-points) to 2.9 min (bands at 174 k-points) on 16 vCPUs, summing to 15 min.", "BoltzTraP2, band interpolation and Boltzmann transport, 3 runs (26 atoms, 22 bands): from 28 s to 42 s (both of those: 920 irreducible k-points) on 4 vCPUs (Intel Xeon), summing to 1.8 min.", "BoltzTraP2, band interpolation and search for valleys (26 atoms, 22 bands, 233 irreducible k-points): 6 s on 4 vCPUs (AMD EPYC).", "Together these used 4.2 vCPU-hours."]}}